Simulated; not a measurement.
{"formula": "EuOs4Sb12", "space_group": "Im-3", "property": "relaxed structure and ground state", "method": {"name": "revPBE", "program": "dft", "in_general": "The crystal is relaxed with density functional theory in a plane-wave PAW code, using revPBE, a GGA functional, with spin. DFT starts from a learned potential's guess (PET-MAD or PET-OMat) where that lies near the starting structure, and from the starting structure too where the guess goes far. A few collinear magnetic orders are tried wherever a moment survives, and the relaxation keeps the starting symmetry unless such an order lowers it. All this is at 0 K, for perfectly ordered crystals, without zero-point energy, spin–orbit coupling, a Hubbard U or long-range dispersion forces."}, "notes": ["Eu's 4f electrons are in the valence. Functionals often place such levels poorly, and we haven't tested revPBE on them."], "structure": {"cell": {"a": 9.476}, "sites": [["Eu", "2a", 0, 0, 0], ["Os", "8c", 0.25, 0.25, 0.25], ["Sb", "24g", 0, 0.1572, 0.34]], "relaxed_in": "revPBE", "starting_structure": "a calculated one from the Materials Project", "before_relaxation": {"space_group": "Im-3", "cell": {"a": 9.659}, "sites": [["Eu", "2a", 0, 0, 0], ["Os", "8c", 0.25, 0.25, 0.25], ["Sb", "24g", 0, 0.1569, 0.3396]]}}, "values": {"volume_Å3_per_atom": 25.03, "density_g_per_cm3": 9.27, "formation_energy_eV_per_atom": -0.12, "band_gap_eV": 0.0, "magnetic_order": "ferromagnetic", "net_spin_moment_μB_per_formula_unit": 6.13, "largest_atomic_spin_moment_μB": 6.82}, "notes_on_the_results": {"notes": ["Relaxed EuOs₄Sb₁₂: space group Im-3, 17 atoms in the primitive cell, 25.03 Å³ per atom, 9.27 g/cm³", "Neighbours: Eu has 12 Sb at 3.55 Å [distorted icosahedron]. Os has 6 Sb at 2.67 Å [octahedron, angles 84 to 96°]. Sb has 2 Os at 2.67 Å (125° apart), 2 Sb at 2.98 and 3.03 Å and 1 Eu at 3.55 Å.", "Formation energy: −0.120 eV per atom, from bcc Eu (space group Im-3m, antiferromagnetic in revPBE), hcp Os (space group P6_3/mmc) and rhombohedral Sb (space group R-3m).", "Magnetism: ferromagnetic, with a net moment of 6.13 μB per formula unit (μ₀M = 0.168 T). The moments within atomic spheres, whose radii are about 0.4 of each atom's shortest bond and so grow with it, are Eu 6.82, Os −0.08 μB.", "This is the lowest state found from four collinear starts. On the structure relaxed from parallel spins, rougher runs with fewer k-points give the states these energies in meV per Eu, by the share of Eu–Eu pairs that are opposed: parallel, 0; all at 8.21 Å, +12.1; half at 8.21 Å, +12.3; 3/4 at 8.21 Å, +12.3. With the full k-points, and relaxed only where that promised a gain, the best other state lies 8.8 meV per Eu higher.", "Band gap (revPBE): none, so it is a metal. The density of states at the Fermi level, averaged over about 0.1 eV, is 0.94 per eV per atom. Its spin polarisation is 27%, in favour of the majority spin."]}, "run_times": {"this_calculation": ["revPBE single point, 5 runs (17 atoms, spin-polarised): from 11 s (3×3×3 k-mesh) to 36 s (6×6×6 k-mesh) on 4 vCPUs (Intel Xeon), summing to 1.7 min.", "revPBE single point, 4 runs (spin-polarised): from 20 s (34 atoms, 54 k-points, light settings) to 81 s (68 atoms, 32 k-points, light settings) on 16 vCPUs, summing to 3.0 min.", "revPBE relaxation (17 atoms, 5×5×5 k-mesh, spin-polarised, 5 steps): 13 s on 16 vCPUs (AMD EPYC).", "revPBE single point with band energies (17 atoms, 6×6×6 k-mesh, bands at 35 k-points, spin-polarised): 18 s on 16 vCPUs (AMD EPYC).", "Together these used 64 vCPU-minutes."]}}